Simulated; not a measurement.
{"formula": "Sr2CaP2", "space_group": "Ibam", "property": "self-trapping of a carrier as a small polaron", "of": {"carrier": "electron"}, "method": {"name": "r²SCAN+rVV10 supercell at one k-point, searched from several distortions in PBEsol, with the carrier's self-interaction avoided by taking its energy from an orbital of the distorted, neutral cell and its forces from a run with a twentieth of it", "program": "VASP 6.6.1, with our DFT code for the permittivities", "known_error": "In 34 cases in oxides and halides, of which only three were free holes, it agreed with measurement on whether a carrier traps itself."}, "notes": ["A starting distortion around a single atom was calculated for Ca and Sr, and for no other element.", "The remaining notes are on the crystal's structure and ground state.", "The gap in r²SCAN+rVV10 is typically 20 to 30% too narrow, by our tests."], "structure": {"cell": {"a": 7.665, "b": 11.888, "c": 6.544}, "sites": [["Sr", "8j", 0.1401, 0.3535, 0], ["Ca", "4a", 0, 0, 0.25], ["P", "8j", 0.2471, 0.1105, 0]], "relaxed_in": "r²SCAN+rVV10", "starting_structure": "a calculated one from the Alexandria database"}, "values": {"trapping_energy_eV": 0.0}, "ground_state": {"method": "r²SCAN+rVV10", "program": "our DFT code", "energy_above_hull_meV_per_atom": 49, "magnetic_order": "none"}, "notes_on_the_results": {"notes": ["The supercell has 50 atoms, and its images lie 11.9 Å apart. In that cell, at one mean-value k-point, away from Γ, VASP relaxed three starting distortions with PBEsol, in which none bound the electron, and then the likeliest of them with r²SCAN+rVV10. In r²SCAN+rVV10, at that k-point, the undistorted cell's lowest empty orbital is 60% on Sr, 34% on Ca and 6% on P, counting only what lies within spheres about the atoms, which would miss much of it if it is s-like.", "No self-trapped electron was found. From the likeliest starting structure it spread too far to count as localised in both functionals, even when the forces that it exerts on the atoms were artificially increased. So the trapping energy is given as 0. A large polaron, wider than the cell, isn't ruled out."]}, "run_times": {"this_property": ["Our DFT code, r²SCAN single point, 2 runs (10 atoms): 6 s (32 k-points) and 10 s (144 k-points) on 4 vCPUs (AMD EPYC).", "Our DFT code, r²SCAN single point with band energies, 2 runs (10 atoms, 32 k-points): 7 s (bands at 4 k-points) and 14 s (bands at 63 k-points) on 4 vCPUs (AMD EPYC).", "Our DFT code, r²SCAN DFPT Γ-point phonons, permittivity and Born charges with their ground state (10 atoms, 48 k-points, further k-points of its own for the field's response): 56 s on 16 vCPUs (AMD EPYC).", "Our DFT code, r²SCAN DFPT Γ-point phonons with their ground state (10 atoms, 240 k-points): 97 s on 16 vCPUs (Intel Xeon).", "pydefect, finite-size charge corrections: 2 s on 4 vCPUs (Intel Xeon)."]}}